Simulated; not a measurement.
{"formula": "LiNbO3", "space_group": "R3c", "property": "a dopant's or impurity's charge states, levels and formation energy", "of": {"defect": "Pb on Li's site"}, "series": ["Guests on Li's site in LiNbO3 (R3c)", "Pb on Li's site in different crystals"], "results": {"r²SCAN": {"method": {"name": "r²SCAN supercell at one k-point, searched from several starting structures in PBEsol, corrected for its size, and set against HSE06's band edges, with the energies of the states that are stable or nearly so from a larger supercell of 190 atoms", "program": "VASP 6.6.1 for the supercells and the alignment of the band edges, and our DFT code for the host's permittivities, gap in HSE06 and competing phases, with our own scripts for the search, the relaxations and the size correction", "known_error": "As it's run here, against 16 measured levels of s and p elements on a site (12 in Si or Ge), this method was 0.09 eV off on average, or 7% of the gap (34% at worst), where guessing mid-gap is 31% off. That passed our mark. It gave no value for 2 more. The tests of the method as it's run here weren't blind: the calculation, and our rules for which values count, were refined after results on those cases had been seen, though nothing was fitted to them. Formation energies were checked only for 8 interstitial 3d metals in Si, and were 0.43 eV (16%) from measured ones on average, and mostly too low.", "formation_energies": "They are VASP's, all lowered by 0.23 eV, which is our DFT code's difference from it on single points at a charge of +3, each with its own elements. That is because VASP's PAW files here are lighter."}, "values": {"host_band_gap_in_HSE06_eV": 5.03, "stable_charges": [3, 1], "further_charges_may_be_stable": true, "transition_levels": [{"charges": "+3/+1", "above_valence_band_eV": 2.65, "below_conduction_band_eV": 2.38}], "formation_energy_with_fermi_level_at_valence_band_top_eV": {"+3": -6.91, "+2": -4.0, "+1": -1.6}, "formation_energy_with_fermi_level_in_mid_gap_eV": 0.64, "growth_for_these_energies": {"favours_the_defect": "most", "chemical_potentials_from_elements_at_0_K_eV": {"Pb": 0.0, "Li": -2.27}, "in_equilibrium_with": ["elemental Pb", "solid PbNb₂O₆ from the Materials Project"]}, "capture_of_a_carrier": {"charge_before": 2, "captures": "electron", "zero_phonon_line_eV": 2.64, "relaxation_energy_eV": 0.9, "mean_phonon_energy_meV": 65, "huang_rhys_factor": 13.9, "classical_barrier_to_nonradiative_capture_eV": 0.84, "emission_peak_if_radiative_eV": 1.74, "emission_width_at_300_K_eV": 0.62}}, "bader_charges": {"method": "Bader's partition of r²SCAN's density in our DFT code, on VASP's structures and spins, in units of e. They are usually much smaller than formal charges.", "by_the_cell's_charge": {"+3": {"guest": 2.18, "atom_that_it_replaces": 0.91, "nearest_neighbours": [{"element": "O", "count": 6, "mean_charge": -1.23, "in_the_perfect_crystal": -1.26}]}, "+1": {"guest": 1.42, "atom_that_it_replaces": 0.91, "nearest_neighbours": [{"element": "O", "count": 6, "mean_charge": -1.24, "in_the_perfect_crystal": -1.26}]}}}, "second_code": {"method": "Our DFT code repeated the stable states in r²SCAN as single points on VASP's structures and spins, with its own PAW files and its own energies of the elements. It then searched each for a lower electronic state, with the spin free and the atoms held. The structures, the band edges, any change in a larger supercell and any hydrogen-like estimate are taken from the first calculation, so those aren't checked.", "levels_above_valence_band": {"(+3/+1)": {"VASP_eV": 2.65, "dft_eV": 2.63, "difference_as_percent_of_the_gap": -0.5}}, "formation_energy_from_the_elements_in_mid_gap": {"VASP_eV": 3.14, "dft_eV": 2.91, "difference_as_percent": -7.2}, "search_by_charge": {"+3": "It found no state more than 0.05 eV lower.", "+1": "It found no state more than 0.05 eV lower."}}, "g0w0": {"method": "Our DFT code ran G₀W₀ from r²SCAN, without spin–orbit coupling, on the host's own cell, with a k-mesh of 3×3×3, and on the defect's closed shells, with the supercell's 80 sites and one k-point. A closed shell's quasiparticle gives the level with the atoms held, and our own code corrects that for the cell's size, taking its charge as a point. VASP's energy of the relaxation that follows is added where an electron leaves, and subtracted where one arrives. A level that takes several electrons at once is the mean of its steps. These levels weren't converged in the cell's size or checked against measurements, and a d or f level can depend strongly on the functional from which G₀W₀ starts.", "host's_gap_eV": 5.3, "levels": {"(+3/+1)": {"r²SCAN's_level_as_percent_of_HSE06's_gap": 53, "G₀W₀'s_level_above_its_valence_band_eV": 2.63, "as_percent_of_its_gap": 50, "steps": [{"from_charge": 3, "to_charge": 2, "G₀W₀'s_level_with_the_atoms_held_eV": 4.06, "r²SCAN's_relaxation_energy_eV": 1.09, "change_in_a_larger_supercell_eV": -0.02}, {"from_charge": 1, "to_charge": 2, "G₀W₀'s_level_with_the_atoms_held_eV": 1.52, "r²SCAN's_relaxation_energy_eV": 0.93, "change_in_a_larger_supercell_eV": -0.14}]}}}}, "HSE06": {"method": {"name": "HSE06 supercell at one k-point, with the atoms relaxed from where r²SCAN left them after a search in PBEsol, and corrected for its size, with r²SCAN's changes of energy in a larger supercell of 190 atoms", "program": "Our DFT code, after the semilocal runs in VASP 6.6.1, with our own scripts for the search, the relaxations and the size correction", "known_error": "As it's run here, against 18 measured levels of s and p elements on a site (13 in Si or Ge), this method was 0.08 eV off on average, or 9% of the gap (36% at worst), and mostly too high, where guessing mid-gap is 32% off. That passed our mark. The tests of the method as it's run here weren't blind: the calculation, and our rules for which values count, were refined after results on those cases had been seen, though nothing was fitted to them."}, "values": {"host_band_gap_eV": 5.13, "stable_charges": null, "transition_levels": [{"charges": "+3/+1", "above_valence_band_eV": 2.63, "below_conduction_band_eV": 2.5}, {"charges": "+1/0", "above_valence_band_eV": null, "below_conduction_band_eV": null}]}}, "DD-RSH-CAM": {"method": {"name": "DD-RSH-CAM supercell at one k-point, with the atoms relaxed from where r²SCAN left them after a search in PBEsol, and corrected for its size, with r²SCAN's changes of energy in a larger supercell of 190 atoms", "program": "Our DFT code, after the semilocal runs in VASP 6.6.1, with our own scripts for the search, the relaxations and the size correction", "known_error": "As it's run here, against 16 measured levels of s and p elements on a site (13 in Si or Ge), this method was 0.10 eV off on average, or 10% of the gap (42% at worst), and mostly too high, where guessing mid-gap is 31% off. That passed our mark. It gave no value for 2 more. The tests of the method as it's run here weren't blind: the calculation, and our rules for which values count, were refined after results on those cases had been seen, though nothing was fitted to them."}, "values": {"host_band_gap_eV": 6.19, "stable_charges": null, "transition_levels": [{"charges": "+3/+1", "above_valence_band_eV": 3.39, "below_conduction_band_eV": 2.8}, {"charges": "+1/0", "above_valence_band_eV": null, "below_conduction_band_eV": null}]}}}, "agreement": "This defect has no settled list of stable charges in HSE06 or DD-RSH-CAM, so the functionals aren't compared on those, or on whether it has donor or acceptor levels. The one level that can be compared is (+3/+1): r²SCAN, HSE06 and DD-RSH-CAM put it 53%, 51% and 55% of the way up their gaps, and differ by 4% of the gap. Levels that aren't settled in HSE06 and DD-RSH-CAM are left out of this comparison, and may differ more. These results aren't independent: the hybrids start from r²SCAN's structures and spins, or from each other's, and try no other charge, and r²SCAN takes HSE06's band edges.", "formation_energy_from_the_elements_in_mid_gap": {"about": "The guest comes from its element at 0 K, and any atom that it replaces returns to its own, so no compound limits their chemical potentials. The Fermi level is in the middle of HSE06's gap, and each method has its own lowest charge there. The elements have r²SCAN's structures and magnetic orders in each method, but for weak moments and moves worth under 0.05 eV, and any change that r²SCAN found in a larger supercell is added in each. Unless it's noted otherwise, the r²SCAN and rev-vdW-DF2 values are VASP's, shifted by our DFT code's difference from it on single points in r²SCAN. The HSE06 value comes from the same code and supercells as its levels, with no dispersion forces. The rev-vdW-DF2 value comes from single points in VASP on r²SCAN's structures and spins, at each charge within 0.5 eV of the lowest in r²SCAN. HSE06's and rev-vdW-DF2's formation energies haven't been checked against measurements. The charge in mid-gap is +3 in r²SCAN, +1 in rev-vdW-DF2. The shift of VASP's values is 0.23 eV downwards.", "r²SCAN": {"program": "VASP, shifted towards our DFT code", "charge": 3, "energy_eV": 2.91}, "HSE06": {"no_value": "It isn't settled in this method."}, "rev-vdW-DF2": {"program": "VASP, shifted towards our DFT code", "charge": 1, "energy_eV": 3.14}, "agreement": {"on_the_sign": "they agree", "spread_eV": 0.23, "spread_as_percent_of_the_mean_size": 8}}, "explaining_quantities": {"about": "These are for the first supercell, and the charges that came out stable, except those whose energy is only an estimate. Each functional relaxes from the last one's structure, and stops once it's predicted to gain under 8 meV more (16 in r²SCAN, after its first step), so distances may be a few hundredths of an Å off its own minimum, or still the last one's. One k-point can split bonds that should be equal, by as much as 6% for a soft centre in a narrow gap, and so a splitting of that size doesn't show a real distortion. A guest's move off its site may be false too. Orbitals are Kohn–Sham ones at the supercell's one k-point, which misses the band edges, and count from that functional's own valence-band top with no correction for the cell's charge, so they aren't transition levels. The nearest atoms needn't all be bonded.", "host_band_edges_on_r²SCAN's_structure_with_the_mean_potentials_aligned": {"r²SCAN": {"valence_band_top_eV": 0.0, "conduction_band_bottom_eV": 3.94}, "HSE06": {"valence_band_top_eV": -0.71, "conduction_band_bottom_eV": 4.32}}, "host_static_permittivity_in_r²SCAN_principal_values": [24.3, 39.6, 39.6], "r²SCAN": {"moments_and_shares": "within VASP's atomic spheres", "nearest_atoms_of_the_replaced_atom_Å": {"O": [2.03, 2.03, 2.03, 2.23, 2.23, 2.23]}, "by_charge": {"+3": {"nearest_atoms_Å": {"O": [2.09, 2.09, 2.09, 2.25, 2.26, 2.26]}, "guest_off_its_site_Å": 0.15, "largest_move_of_a_host_atom_Å": 0.19, "the_cell's_moment_μB": 0, "highest_filled_orbital": {"eV": -0.09, "percent_on_the_guest": 0}, "lowest_empty_orbital": {"eV": 3.06, "percent_on_the_guest": 30}}, "+1": {"nearest_atoms_Å": {"O": [2.31, 2.31, 2.31, 2.55, 2.55, 2.56]}, "guest_off_its_site_Å": 0.44, "largest_move_of_a_host_atom_Å": 0.4, "the_cell's_moment_μB": 0, "highest_filled_orbital": {"eV": 1.52, "percent_on_the_guest": 29}, "lowest_empty_orbital": {"eV": 3.84, "percent_on_the_guest": 0}}}}, "HSE06": {"moments_and_shares": "Hirshfeld's and Voronoi's, in our DFT code", "nearest_atoms_of_the_replaced_atom_Å": {"O": [2.06, 2.06, 2.06, 2.24, 2.25, 2.25]}, "by_charge": {"+3": {"is_settled": false, "nearest_atoms_Å": {"O": [2.09, 2.09, 2.09, 2.23, 2.24, 2.24]}, "guest_off_its_site_Å": 0.09, "largest_move_of_a_host_atom_Å": 0.19, "the_cell's_moment_μB": 0, "highest_filled_orbital": {"eV": -0.07, "percent_on_the_guest": 0}, "lowest_empty_orbital": {"eV": 4.21, "percent_on_the_guest": 27}}, "+1": {"is_settled": false, "nearest_atoms_Å": {"O": [2.31, 2.31, 2.31, 2.56, 2.56, 2.56]}, "guest_off_its_site_Å": 0.43, "largest_move_of_a_host_atom_Å": 0.36, "the_cell's_moment_μB": 0, "highest_filled_orbital": {"eV": 1.8, "percent_on_the_guest": 28}, "lowest_empty_orbital": {"eV": 5.15, "percent_on_the_guest": 0}}}}, "DD-RSH-CAM": {"moments_and_shares": "Hirshfeld's and Voronoi's, in our DFT code", "nearest_atoms_of_the_replaced_atom_Å": {"O": [2.08, 2.08, 2.08, 2.25, 2.26, 2.26]}, "by_charge": {"+3": {"is_settled": false, "nearest_atoms_Å": {"O": [2.08, 2.08, 2.08, 2.22, 2.22, 2.22]}, "guest_off_its_site_Å": 0.08, "largest_move_of_a_host_atom_Å": 0.18, "the_cell's_moment_μB": 0, "highest_filled_orbital": {"eV": -0.06, "percent_on_the_guest": 0}, "lowest_empty_orbital": {"eV": 5.38, "percent_on_the_guest": 27}}, "+1": {"is_settled": false, "nearest_atoms_Å": {"O": [2.32, 2.33, 2.33, 2.55, 2.56, 2.56]}, "guest_off_its_site_Å": 0.41, "largest_move_of_a_host_atom_Å": 0.35, "the_cell's_moment_μB": 0, "highest_filled_orbital": {"eV": 2.0, "percent_on_the_guest": 31}, "lowest_empty_orbital": {"eV": 6.21, "percent_on_the_guest": 0}}}}}, "structure": {"host": {"relaxed_in": "r²SCAN", "relaxed_by": "our DFT code", "cell": {"a": 5.138, "c": 13.884}, "sites": [["Li", "6a", 0, 0, 0], ["Nb", "6a", 0, 0, 0.2181], ["O", "18b", 0.0448, 0.3435, 0.2812]], "starting_structure": "a measured one from the Crystallography Open Database"}, "defect_in_r²SCAN": {"supercell_vectors_Å": [[-5.138, -8.899, 0.0], [-10.275, 0.0, 0.0], [-5.138, -2.966, -9.256]], "the_16_nearest_atoms_from_the_guest_by_charge_Å": {"+3": [["O", 1.98, 0.08, -0.67], ["O", -1.05, 1.67, -0.67], ["O", -0.93, -1.75, -0.67], ["O", 0.93, 1.25, 1.63], ["O", 0.62, -1.43, 1.63], ["O", -1.55, 0.18, 1.63], ["Nb", 0.0, 0.0, 3.22], ["Nb", -2.71, 1.61, 0.84], ["Nb", -0.04, -3.15, 0.85], ["Nb", 2.75, 1.55, 0.84], ["O", 1.58, -2.82, -0.56], ["O", 1.65, 2.78, -0.56], ["O", -3.24, 0.05, -0.57], ["O", 0.99, -1.34, -2.85], ["O", 0.66, 1.53, -2.86], ["O", -1.66, -0.19, -2.86]], "+1": [["O", -1.22, 1.93, -0.36], ["O", 2.28, 0.08, -0.36], ["O", -1.07, -2.02, -0.36], ["O", 0.97, 1.27, 1.99], ["O", 0.61, -1.48, 1.99], ["O", -1.6, 0.2, 1.99], ["O", 0.66, 1.52, -2.52], ["O", 0.98, -1.34, -2.52], ["O", -1.65, -0.19, -2.53], ["O", 1.62, 2.76, -0.25], ["O", 1.57, -2.79, -0.26], ["O", -3.21, 0.03, -0.27], ["Nb", 2.69, 1.51, 1.16], ["Nb", -0.04, -3.09, 1.16], ["Nb", -2.66, 1.58, 1.16], ["Nb", 2.69, -1.59, -1.23]]}}}, "notes": {"on all the methods": ["Charges from +3 to +1 were calculated, in a supercell of 80 atoms whose images lie 10.3 Å apart. There, at one mean-value k-point, away from Γ, VASP relaxed 25 defect structures with PBEsol, and then, with r²SCAN, the best at each charge that the defect held. A relaxation stops, often at its first step in the second functional, once it is predicted to gain under 4 meV more in the first or 8 meV in the second (16 after its first step), and that gain is counted. One that runs out of steps may have up to 50 meV left. The size correction (after Kumagai and Oba) uses a static permittivity of 24 to 40 by axis. Of the structures in PBEsol, 12 began from random distortions, at charges of +3, +2 and +1. Where PBEsol left other forms near the best there, the lowest few were relaxed in r²SCAN too. That stage found no clearly lower state that is counted.", "Spin–orbit coupling is left out, and could move a level in the 6p shell of Pb by half an eV or more, though hardly one in its 6s shell.", "Only the nearest neighbours are listed, so longer bonds may be left out.", "Every value leaves out spin–orbit coupling, which in r²SCAN narrows the host's gap by 0.04 eV (1%).", "The host was relaxed with its symmetry kept. On a coarser k-mesh that both codes took, VASP's gap with the supercell's PAW files differs from our DFT code's in HSE06 by −0.108 eV (−2.2%), and in DD-RSH-CAM by −0.125 eV (−2.1%). The conduction-band bottom is set by our DFT code's gap, so depths below it from VASP's cells would change by as much against VASP's own.", "DD-RSH-CAM's share of exact exchange comes from the electronic permittivity in r²SCAN, and wasn't made self-consistent. Fitted to the screening in the random-phase approximation on r²SCAN's bands, its inverse range is 1.40 Å⁻¹.", "The search can still miss a lower structure. In 91 settled defects of a random sample, twelve further random starting structures at each charge that they held lowered the least energy at some Fermi level by over 0.1 eV in 11, in r²SCAN's first supercell. The median of those falls was 0.4 eV (17% of the gap), and the largest 1.9 eV. Counting unstable charges too, 27 of 424 states fell by over 0.1 eV. This record's values include no such further random structures.", "To scale any error here, 0.1 eV is 2% of this crystal's gap in HSE06. The tests and other runs of ours that the methods' notes cite mostly used earlier builds of the programs."], "on r²SCAN": ["Aligned by the mean electrostatic potential, HSE06's valence-band top lies 0.71 eV below r²SCAN's, and its conduction-band bottom 0.38 eV above r²SCAN's, whose gap is 3.94 eV with the supercell's settings. Unless it is said below, a deep level stays put while those edges move, so its depth changes by that edge's shift.", "With r²SCAN, VASP also relaxed the states that are stable or nearly so in a larger supercell, of 190 atoms whose images lie 13.7 Å apart, and corrected them likewise. That changed their energies by +0.11 eV at +3, +0.09 eV at +2 and −0.05 eV at +1. The results include those changes, while the structures and the relaxation that follows a capture are the first cell's. Any other charge takes the change of the nearest one that was repeated. Counting from the valence-band top, the first cell alone gave (+3/+1) at 2.73 eV; (+1/0) not settled. A still larger cell might move the formation energy by up to as much again, either way.", "The level (+3/+1) takes more than one electron at once (negative U), and there the charge +2 lies 0.26 eV higher. It isn't known whether the defect can turn negative.", "At a charge of +3, it has 6 O at 2.09 to 2.26 Å, where Li had 6 O at 2.05 to 2.24 Å. At a charge of +1, it has 6 O at 2.31 to 2.56 Å, where Li had 6 O at 2.05 to 2.24 Å, and lies 0.4 Å off the site.", "At a charge of +2 the defect can capture an electron from the conduction-band bottom, which frees 2.64 eV. The atoms then move, by 2.1 amu^½ Å in mass-weighted distance, and give 0.90 eV to phonons, so the emission peaks at 1.74 eV. Of that relaxation, 0.31 eV is the correction for the cell's size, mostly for the ions' polarisation beyond it. The motion and its forces are only those within the cell. By the forces that set off that motion, the phonons' mean energy is 65 meV, and so the Huang–Rhys factor is 14. That makes the band 0.57 eV wide at half its height in the cold, and 0.62 eV at 300 K. The two states' parabolas cross 0.84 eV up, which is the classical barrier to capture without light. Any error in HSE06's gap passes into these energies. This capture is at the level (+2/+1), 2.39 eV above the valence-band top and 2.64 eV below the conduction-band bottom. That isn't among the levels above, since the state at a charge of +2 misses being stable by 0.26 eV where it comes nearest. In that state, with one unpaired electron and 73% of the atoms' spin on one Pb and three O, it has 6 O at 2.20 to 2.43 Å, where Li had 6 O at 2.05 to 2.24 Å, and lies 0.3 Å off the site. Stiff modes rule the phonons' mean energy, so the Huang–Rhys factor is a lower bound. The electron is taken from its band's edge, though by this method it first traps itself in this crystal, by 0.37 eV, which would lower the zero-phonon line by as much. In our tests of an earlier version of this method in GaN, emission peaks were 0.15 to 0.9 eV too low, or 4 to 26% of its gap.", "These further numbers aren't settled. With a calculated band mass of 1.1 free-electron masses, a hydrogen-like model would bind the electron at a charge of 0 by roughly 0.013 eV.", "No charge more negative than +1 was calculated. The defect may rearrange again to take more carriers, so which of those are stable isn't known.", "These numbers aren't settled, and are only for information. With the Fermi level at the valence-band top, the formation energy came out at 3.41 eV or less at a charge of 0. A bound isn't a run's energy, but that of the next charge with a weakly bound carrier added.", "O₂ is taken as no richer than at 1000 K and 1 bar, and all else is at 0 K. With the Fermi level less than 2.30 eV above the valence-band top its energy is below zero, so it would form until it had pushed the Fermi level back.", "In such a compound of Nb, HSE06's gap may be too wide as well as too narrow, and the levels' depths err with it. The edges' error also passes into the formation energies of charged states, and of those with a shallow or localised carrier.", "The chemical potentials rest on energies at 0 K in r²SCAN, by our DFT code, of the elements, the host and any competing phases, each relaxed within its symmetry and searched for lower magnetic states in small cells. Those phases were picked from lists of known and predicted crystals by earlier calculations and learned potentials' estimates, so one may have been missed. Unmeasured cells that seem to be only the host with a little of the guest weren't counted."], "on HSE06": ["Our DFT code then relaxed the perfect cell and three of the defect's structures in HSE06, on the same lattice. The perfect cell's atoms moved by up to 0.06 Å, which gained 0.96 eV, and the defect's structures were given the same moves beforehand. The valence-band top and the gap of 5.13 eV are HSE06's by our DFT code for the crystal's own cell, whose atoms were relaxed likewise, but on a k-mesh and with its symmetry kept. That widened the gap by 0.10 eV.", "The study in r²SCAN has these doubts. No charge more negative than +1 was calculated. The defect may rearrange again to take more carriers, so which of those are stable isn't known. The hybrid started only from its structures, so a level beside a charge of 0 isn't settled here either.", "At each structure's end our DFT code searched for a lower electronic state, with the net spin free. The atoms were held in that search, so it can miss a state that is lower only once they have moved. For the states that count it found none more than 0.03 eV lower.", "With r²SCAN, VASP also relaxed the states that are stable or nearly so in a larger supercell, of 190 atoms whose images lie 13.7 Å apart, and corrected them likewise. That changed their energies by +0.11 eV at +3, +0.09 eV at +2 and −0.05 eV at +1. HSE06 wasn't run in that cell, and its energies at those charges are given the same changes. Any other charge takes the change of the nearest one that was repeated.", "As the Fermi level rises through the gap, the defect's charge seems to go from +3 to +1, then 0. (+3/+1) lies 2.63 eV above the valence-band top and 2.50 eV below the conduction-band bottom. It takes more than one electron at once (negative U), and there the charge +2 lies 0.35 eV higher. (+1/0) isn't settled: at a charge of 0, its electron might trap itself in so polar a crystal, and no distortion that would trap it was calculated. It isn't known whether the defect can turn negative.", "Counting from the valence-band top, the study from r²SCAN's energies, in HSE06's gap of 5.03 eV on r²SCAN's structure, has (+3/+1) at 2.65 eV; (+1/0) not settled. Not all of that study's levels are settled.", "At a charge of +3, it has 6 O at 2.09 to 2.24 Å, where Li had 6 O at 2.09 to 2.26 Å. At a charge of +1, it has 6 O at 2.31 to 2.56 Å, where Li had 6 O at 2.09 to 2.26 Å, and lies 0.4 Å off the site.", "The defect's own relaxation in HSE06 gained 0.12 eV at +3, 0.09 eV at +2 and 0.07 eV at +1.", "The following capture's numbers are only for information, and aren't settled, since one of its two states isn't counted as stable. At a charge of +2 the defect can capture an electron from the conduction-band bottom, which frees 2.85 eV. The atoms then move, by 2.4 amu^½ Å in mass-weighted distance, and give 1.00 eV to phonons, so the emission peaks at 1.85 eV. Of that relaxation, 0.34 eV is the correction for the cell's size, mostly for the ions' polarisation beyond it. The motion and its forces are only those within the cell. By the forces that set off that motion, the phonons' mean energy is 66 meV, and so the Huang–Rhys factor is 15. That makes the band 0.60 eV wide at half its height in the cold, and 0.65 eV at 300 K. The two states' parabolas cross 0.85 eV up, which is the classical barrier to capture without light. Any error in HSE06's gap passes into these energies. This capture is at the level (+2/+1), 2.28 eV above the valence-band top and 2.85 eV below the conduction-band bottom. That isn't among the levels above, since the state at a charge of +2 misses being stable by 0.35 eV where it comes nearest. In that state, with one unpaired electron and 74% of the atoms' spin on one Pb and three O, it has 6 O at 2.21 to 2.42 Å, where Li had 6 O at 2.09 to 2.26 Å, and lies 0.3 Å off the site.", "In such a compound of Nb, HSE06's gap may be too wide as well as too narrow, and the levels' depths err with it."], "on DD-RSH-CAM": ["Our DFT code then relaxed the perfect cell and three of the defect's structures in DD-RSH-CAM, on the same lattice. The perfect cell's atoms moved by up to 0.08 Å, which gained 1.75 eV, and the defect's structures were given the same moves beforehand. The valence-band top and the gap of 6.19 eV are DD-RSH-CAM's by our DFT code for the crystal's own cell, whose atoms were relaxed likewise, but on a k-mesh and with its symmetry kept. That widened the gap by 0.16 eV. DD-RSH-CAM's share of exact exchange falls from 100% at short range to 20% at long range, which is the inverse of the crystal's electronic permittivity, and is half way between at 0.3 Å. Where a band edge is made of d levels whose shell isn't full, DD-RSH-CAM's gap can be far too wide: by 1 to 3 eV in the monoxides from MnO to NiO (Liu et al., 2020, J. Phys.: Condens. Matter 32, 015502). In our tests it is 0.7 eV too wide in TiO₂, whose shell is empty, and in LiCoO₂, whose cobalt has no moment, it is 6.5 eV where HSE06 gives 4.2.", "The study in r²SCAN has these doubts. No charge more negative than +1 was calculated. The defect may rearrange again to take more carriers, so which of those are stable isn't known. The hybrid started only from its structures, so a level beside a charge of 0 isn't settled here either.", "At each structure's end our DFT code searched for a lower electronic state, with the net spin free. The atoms were held in that search, so it can miss a state that is lower only once they have moved. For the states that count it found none more than 0.03 eV lower.", "With r²SCAN, VASP also relaxed the states that are stable or nearly so in a larger supercell, of 190 atoms whose images lie 13.7 Å apart, and corrected them likewise. That changed their energies by +0.11 eV at +3, +0.09 eV at +2 and −0.05 eV at +1. DD-RSH-CAM wasn't run in that cell, and its energies at those charges are given the same changes. Any other charge takes the change of the nearest one that was repeated.", "As the Fermi level rises through the gap, the defect's charge seems to go from +3 to +1, then 0. (+3/+1) lies 3.39 eV above the valence-band top and 2.80 eV below the conduction-band bottom. It takes more than one electron at once (negative U), and there the charge +2 lies 0.37 eV higher. (+1/0) isn't settled: at a charge of 0, its electron might trap itself in so polar a crystal, and no distortion that would trap it was calculated. It isn't known whether the defect can turn negative.", "Counting from the valence-band top, the study from r²SCAN's energies, in HSE06's gap of 5.0 eV, has (+3/+1) at 2.65 eV; (+1/0) not settled. That puts (+3/+1) 2.38 eV below HSE06's conduction-band bottom. Not all of that study's levels are settled.", "At a charge of +3, it has 6 O at 2.08 to 2.22 Å, where Li had 6 O at 2.10 to 2.27 Å. At a charge of +1, it has 6 O at 2.32 to 2.56 Å, where Li had 6 O at 2.10 to 2.27 Å, and lies 0.4 Å off the site.", "The defect's own relaxation in DD-RSH-CAM gained 0.27 eV at +3, 0.17 eV at +2 and 0.12 eV at +1.", "The following capture's numbers are only for information, and aren't settled, since one of its two states isn't counted as stable. At a charge of +2 the defect can capture an electron from the conduction-band bottom, which frees 3.17 eV. The atoms then move, by 2.5 amu^½ Å in mass-weighted distance, and give 1.12 eV to phonons, so the emission peaks at 2.06 eV. Of that relaxation, 0.34 eV is the correction for the cell's size, mostly for the ions' polarisation beyond it. The motion and its forces are only those within the cell. By the forces that set off that motion, the phonons' mean energy is 67 meV, and so the Huang–Rhys factor is 17. That makes the band 0.65 eV wide at half its height in the cold, and 0.70 eV at 300 K. The two states' parabolas cross 0.95 eV up, which is the classical barrier to capture without light. Any error in DD-RSH-CAM's gap passes into these energies. This capture is at the level (+2/+1), 3.02 eV above the valence-band top and 3.17 eV below the conduction-band bottom. That isn't among the levels above, since the state at a charge of +2 misses being stable by 0.37 eV where it comes nearest. In that state, with one unpaired electron and 78% of the atoms' spin on one Pb and three O, it has 6 O at 2.20 to 2.41 Å, where Li had 6 O at 2.10 to 2.27 Å, and lies 0.3 Å off the site."]}, "run_times": ["HSE06 single point, with a search for lower states, in our DFT code, 2 runs (80 atoms): 95 to 359 s each on 8 vCPUs (AMD EPYC).", "HSE06 relaxation, with a search for lower states, in our DFT code, 4 runs (80 atoms): 281 to 1,515 s each on 8 vCPUs (AMD EPYC, Intel Xeon).", "HSE06 band edges of the host in our DFT code (10 atoms): 14 s on 16 vCPUs (AMD EPYC).", "HSE06 relaxation of the host's own cell in our DFT code (10 atoms): 31 s on 8 vCPUs (AMD EPYC).", "HSE06 band edges of the host in our DFT code (10 atoms): 104 s on 8 vCPUs (Intel Xeon).", "DD-RSH-CAM single point, with a search for lower states, in our DFT code, 2 runs (80 atoms): 156 to 384 s each on 8 vCPUs (AMD EPYC).", "DD-RSH-CAM relaxation, with a search for lower states, in our DFT code, 4 runs (80 atoms): 386 to 1,255 s each on 8 vCPUs (AMD EPYC).", "DD-RSH-CAM band edges of the host in our DFT code (10 atoms): 30 s on 16 vCPUs (AMD EPYC).", "DD-RSH-CAM relaxation of the host's own cell in our DFT code (10 atoms): 57 s on 8 vCPUs (AMD EPYC).", "DD-RSH-CAM band edges of the host in our DFT code (10 atoms): 84 s on 8 vCPUs (Intel Xeon).", "HSE06 single point of a reference in our DFT code, 2 runs (1 atoms): 10 to 18 s each on 8 vCPUs (AMD EPYC).", "r²SCAN single point, with a search for lower states, in our DFT code, 3 runs (80 atoms): 29 to 57 s each on 8 vCPUs (AMD EPYC).", "r²SCAN single point of a reference in our DFT code, 2 runs (1 atoms): 3 to 4 s each on 8 vCPUs (AMD EPYC).", "G₀W₀ of the host in our DFT code (10 atoms): 11 s on 16 vCPUs (AMD EPYC).", "G₀W₀ of a doped supercell in our DFT code, 2 runs (80 atoms): 49 to 50 s each on 16 vCPUs (AMD EPYC)."]}